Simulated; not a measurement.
{"formula": "La4Ni2Ga5", "space_group": "P2/m", "property": "electric field gradients and quadrupole couplings", "method": {"name": "r²SCAN", "program": "our DFT code", "known_error": "In our tests on 74 crystals, 83 quadrupole couplings of various elements lay typically 10% from the measured ones, and within 25% four times in five, though small ones can be far off."}, "notes": ["The gradients are for atoms at rest. Vzz is the tensor's principal value of largest size. A coupling is the size of eQVzz/h, for the isotope's tabulated quadrupole moment Q (Stone, IAEA, INDC(NDS)-0833, 2021). A site's number counts its element's sites in the structure's order.", "The gradient at Ni is less sure than the known error says. In our repeats of gradients over 0.3 × 10²¹ V/m² that passed our other checks, our DFT code's and VASP's sizes differed by over a quarter at 17 of 48 sites of Ni and 12 of 44 of Ir, against 4% of all others."], "caution": "Some of these results are doubtful; see the notes after them.", "values": {"sites": {"La1": {"Vzz_1e21_V_per_m2": 13.2, "asymmetry": 0.28, "isotope": "139La", "quadrupole_coupling_size_MHz": 65.5, "highest_NQR_line_MHz": 13.9}, "La2": {"Vzz_1e21_V_per_m2": 13.6, "asymmetry": 0.56, "isotope": "139La", "quadrupole_coupling_size_MHz": 67.8, "highest_NQR_line_MHz": 14.1}, "Ni": {"Vzz_1e21_V_per_m2": -5.56, "asymmetry": 0.77, "isotope": "61Ni", "quadrupole_coupling_size_MHz": 21.8, "highest_NQR_line_MHz": 11.9}, "Ga1": {"Vzz_1e21_V_per_m2": -7.99, "asymmetry": 0.7, "Vzz_axis": "along a", "isotope": "69Ga", "quadrupole_coupling_size_MHz": 33.0, "highest_NQR_line_MHz": 17.8}, "Ga2": {"Vzz_1e21_V_per_m2": 6.22, "asymmetry": 0.26, "Vzz_axis": "at 74° to its shortest bond (to Ni)", "isotope": "69Ga", "quadrupole_coupling_size_MHz": 25.7, "highest_NQR_line_MHz": 13.0}, "Ga3": {"Vzz_1e21_V_per_m2": 6.42, "asymmetry": 0.79, "Vzz_axis": "at 84° to its shortest bond (to Ni)", "isotope": "69Ga", "quadrupole_coupling_size_MHz": 26.6, "highest_NQR_line_MHz": 14.6}}}, "structure": {"cell": {"a": 6.66, "b": 4.444, "c": 8.744, "beta": 86.47}, "sites": [["La", "2m", 0.2298, 0, 0.6422], ["La", "2m", 0.2899, 0, 0.1531], ["Ni", "2n", 0.4914, 0.5, 0.369], ["Ga", "1b", 0, 0.5, 0], ["Ga", "2n", 0.1344, 0.5, 0.3892], ["Ga", "2n", 0.3639, 0.5, 0.8887]], "relaxed_in": "r²SCAN", "starting_structure": "a guess, made by putting other elements into a known structure and scaling its cell"}, "ground_state": {"method": "r²SCAN", "program": "our DFT code", "energy_above_hull_meV_per_atom": 163, "magnetic_order": "none"}, "notes_on_the_results": {"notes": ["By Löwdin's projections, Ga1's p orbital along the axis of Vzz holds 0.78 electrons, and the two across it 0.69 each on average; Ga2's p orbital along the axis of Vzz holds 0.70 electrons, and the two across it 0.80 each on average; Ga3's p orbital along the axis of Vzz holds 0.68 electrons, and the two across it 0.82 each on average. These counts move charge from anions to cations, so they compare only between sites with like neighbours, and to about 0.03 electron. In our tests an imbalance of under 0.2 electron followed the gradient poorly.", "At La1, La2 and Ni, a coarser mesh of k-points may change the gradient by up to a quarter, or by 0.04 × 10²¹ V/m² where it is small.", "The remaining notes are on the crystal's structure and ground state.", "The crystal's relaxation moved far from the starting structure."]}, "run_times": {"this_property": ["Our DFT code, r²SCAN single point with electric field gradients, 2 runs (11 atoms): 20 s (360 k-points) and 36 s (792 k-points) on 16 vCPUs (AMD EPYC).", "Our DFT code, r²SCAN single point (11 atoms, 360 k-points): 23 s on 16 vCPUs (AMD EPYC).", "Together these used 21 vCPU-minutes."]}}